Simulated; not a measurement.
{"material": "amorphous SiO₂/largely crystalline HfO₂ with an oxide layer of 75% Nb and 25% Te", "family": "dipole layers between amorphous silica and largely crystalline hafnia", "design": {"dopant": "Te", "codopant": "Nb", "share": 75}, "added_cations_1e14_per_cm2": {"Nb": 5.44, "Te": 1.81}, "method": "Learned potentials made this structure. NEP89 quenched the two films, and PET-MAD relaxed them, and then, with every mass set to 25 u, melted the middle of the stack at 5000 K, held it at 3200 K for 4.5 ps, cooled it to 1400 K in 9 ps and then to 100 K, and relaxed it. r²SCAN at 500 eV (PAW, Γ point, dipole correction) then relaxed it for up to 12 steps, towards 0.12 eV/Å. Atoms tagged 0 stayed where the potentials put them, and those tagged 2 moved as one body. The undoped stacks' and crystalline oxides' values were calculated beforehand in the DFT code, with the same PAW files. A threshold shift is the vacuum step of a blank, which is the same stack with a layer of HfO₂, less this stack's.", "check_against_measurements": "This method missed its check: for six elements, differences between mean shifts were 0.32 V off, where 0.25 was allowed and predicting no change gives 0.44. That supports a large change's direction, and not its size. The other quantities are unchecked. No measured shift was compared for Nb. No measured shift was compared for Te.", "limits": "There is no silicon channel, gate metal or fixed charge, and the layer was put at the interface by hand. The potentials have no explicit long-range electrostatics. PET-MAD's energies favour large dipoles more than r²SCAN's do, so it probably exaggerates differences between layers. The slab's free faces can set its gap. The melt's height is fixed by an assumed volume for each oxide, which the added thickness mostly repeats.", "note": "This is one small glass. Its step scatters from glass to glass by 0.6 to 1.2 V, depending on the layer, so only the mean of many is a prediction. A state's shares are as the DFT code divides it among the atoms, and another division would give other shares.", "zero_of_the_shifts": "The blank only adds HfO₂ to HfO₂, which should shift nothing, yet its vacuum step lies 0.26 ± 0.05 V from that of the stack with no layer, for an unknown cause. So the zero of these shifts is unsure by about that much, and those from the blank were mostly more negative than the measured ones.", "threshold_shift_of_all_cells_V": {"mean": -0.487, "standard_error": 0.064, "cells": 126, "mean_from_the_stack_with_no_layer": -0.21}, "r2SCAN": {"vacuum_step_hafnia_less_silica_eV": -0.813, "slab_gap_eV": 3.398, "highest_filled_state_shares": {"O": 0.95, "Si": 0.0, "Hf": 0.05, "Te": 0.0, "Nb": 0.0}, "lowest_empty_state_shares": {"O": 0.31, "Si": 0.01, "Hf": 0.0, "Te": 0.07, "Nb": 0.6}, "threshold_shift_V": -0.889, "largest_force_left_eV_per_angstrom": 0.077, "dopants": {"Nb": {"effective_coordination_number": 4.62, "oxygen_bond_angstrom": 1.913, "share_of_its_oxygens_on_Si": 0.33, "share_of_its_oxygens_on_Hf": 0.29}, "Te": {"effective_coordination_number": 3.34, "oxygen_bond_angstrom": 1.92, "share_of_its_oxygens_on_Si": 0.29, "share_of_its_oxygens_on_Hf": 0.14}}, "Si_O_Si_bridges": 42, "oxygens_on_one_Si": 12, "O_O_bonds": 0}, "structure_from_the_learned_potentials": {"cell_angstrom": [10.5, 10.5, 30.0], "elements": "O O O O O Si Si Si Si O Si Si O O O O O O O O Si Si O O Si Si O O O O Si O O Si Si O O Si O O Si Si Si Si O Si O O O O O O Si Si O O O Si O O O O O Si O O O O O Si O O Hf O Hf Hf Hf Hf O O O O O O O O O O O Hf O O O O O O O O O O O O O O Hf Hf Hf O O O O O Hf Hf Hf O O O O O Hf Hf Hf Hf Hf Hf O Hf O Hf Hf O O O O O Hf Hf O O Hf O O O O O Te O Nb O O O Nb O Nb O O Nb Nb O O O O Nb O O O O O Te O", "tags": "011010011110010011100101011000111100001111111011100001110000000000111001221111211121211221222121121212211212212121211212122122221122111121222112111111111111111111111111111", "positions_angstrom": [[1.5, 6.109, 8.702], [3.67, 9.588, 10.565], [2.533, 7.996, 12.182], [9.453, 1.032, 5.375], [9.867, 6.701, 10.099], [4.208, 8.184, 6.38], [9.647, 2.476, 6.17], [9.821, 5.169, 10.634], [2.209, 9.03, 11.004], [7.456, 0.633, 15.872], [7.097, 4.136, 9.693], [3.072, 6.487, 8.569], [7.533, 4.379, 8.071], [0.338, 4.06, 9.935], [8.498, 3.562, 5.757], [2.8, 2.696, 7.694], [2.3, 1.573, 9.998], [2.918, 4.409, 11.06], [4.543, 6.124, 12.348], [9.347, 2.106, 7.733], [7.524, 4.675, 6.485], [1.324, 4.044, 11.286], [7.769, 8.031, 7.814], [6.112, 0.392, 10.858], [6.704, 9.218, 7.844], [0.409, 7.26, 9.008], [7.968, 6.546, 14.223], [3.265, 4.152, 5.61], [8.193, 6.123, 6.101], [9.105, 8.671, 5.574], [2.09, 1.313, 11.58], [0.773, 6.574, 16.759], [1.433, 10.321, 11.69], [7.322, 6.516, 15.746], [9.963, 10.041, 5.887], [0.976, 9.902, 5.367], [5.645, 8.907, 6.659], [2.952, 1.328, 8.559], [7.213, 2.578, 10.115], [3.414, 1.332, 12.535], [4.276, 5.372, 10.919], [3.403, 7.01, 13.148], [7.569, 1.154, 10.829], [10.37, 3.016, 15.713], [8.247, 4.846, 10.611], [2.338, 2.895, 6.138], [8.974, 9.589, 14.414], [3.778, 6.615, 10.002], [5.614, 4.677, 10.241], [3.351, 7.867, 7.733], [0.69, 3.065, 6.005], [9.98, 10.101, 7.509], [4.397, 5.188, 6.248], [5.01, 10.196, 9.905], [5.836, 9.018, 9.189], [5.258, 10.159, 14.613], [5.934, 4.643, 6.045], [2.359, 10.478, 5.982], [3.961, 5.355, 7.816], [3.424, 9.337, 5.56], [2.252, 0.192, 7.614], [2.692, 1.472, 5.388], [4.458, 0.77, 8.823], [8.807, 7.499, 6.707], [10.143, 7.243, 7.57], [4.354, 6.725, 5.633], [1.257, 8.466, 9.777], [7.01, 8.965, 13.048], [8.841, 0.58, 9.916], [9.003, 0.622, 8.29], [7.481, 0.161, 7.861], [2.291, 5.943, 13.583], [3.904, 4.949, 24.204], [5.054, 3.198, 24.629], [0.355, 10.028, 18.886], [5.59, 10.149, 19.15], [5.342, 3.087, 19.258], [5.501, 6.893, 19.309], [10.304, 3.208, 24.633], [9.361, 10.266, 20.423], [6.71, 6.795, 20.989], [0.614, 3.139, 17.092], [2.612, 3.205, 24.58], [4.258, 1.169, 19.476], [5.374, 4.949, 22.815], [9.576, 8.398, 18.744], [9.12, 6.546, 20.296], [5.373, 8.451, 22.812], [10.3, 10.206, 24.628], [8.25, 8.421, 20.401], [7.858, 10.205, 24.578], [7.9, 8.455, 22.621], [5.375, 1.452, 22.81], [6.109, 3.018, 17.17], [2.609, 10.202, 24.575], [6.29, 5.004, 19.191], [6.747, 1.389, 18.907], [2.653, 1.457, 22.62], [2.968, 5.332, 15.861], [2.651, 8.456, 22.616], [6.072, 5.459, 15.765], [5.051, 10.201, 24.625], [5.049, 6.699, 24.628], [6.008, 1.742, 13.664], [7.966, 4.86, 20.429], [1.239, 10.207, 23.102], [2.603, 1.588, 20.525], [7.902, 4.953, 22.623], [10.3, 6.704, 24.629], [4.663, 7.2, 17.392], [7.857, 6.708, 24.578], [6.785, 10.235, 20.935], [6.492, 3.201, 23.103], [8.143, 1.406, 20.482], [1.242, 3.208, 23.104], [1.209, 1.434, 19.106], [3.923, 7.788, 14.482], [7.904, 1.457, 22.622], [4.497, 8.768, 20.027], [7.861, 3.205, 24.58], [2.419, 4.984, 20.466], [3.902, 8.45, 24.201], [9.152, 8.454, 24.206], [9.915, 6.401, 18.273], [6.488, 6.701, 23.104], [9.155, 4.954, 24.207], [2.608, 6.706, 24.571], [3.907, 1.451, 24.204], [1.437, 6.724, 21.062], [0.057, 3.214, 19.056], [6.49, 10.202, 23.103], [0.123, 8.456, 22.816], [3.794, 3.405, 20.526], [6.645, 3.099, 20.911], [1.736, 10.176, 20.944], [1.328, 3.206, 20.942], [9.156, 1.456, 24.207], [2.625, 8.273, 20.489], [0.125, 1.46, 22.817], [2.653, 4.951, 22.618], [1.237, 6.705, 23.1], [3.994, 4.154, 18.06], [0.385, 10.333, 16.872], [0.123, 4.955, 22.814], [0.05, 7.347, 14.272], [4.09, 2.895, 15.234], [0.901, 10.433, 15.105], [8.994, 4.569, 18.654], [7.176, 0.09, 13.898], [1.758, 8.683, 18.803], [8.753, 3.063, 15.938], [4.92, 9.907, 17.245], [4.468, 4.452, 16.306], [0.244, 5.1, 12.017], [7.682, 2.004, 17.064], [0.224, 1.695, 14.793], [3.764, 6.41, 20.111], [4.892, 8.477, 16.058], [1.084, 5.93, 15.062], [8.425, 6.426, 16.882], [1.002, 5.05, 19.051], [2.744, 0.417, 15.226], [0.205, 4.32, 14.794], [4.291, 1.307, 14.225], [6.848, 8.459, 18.931], [9.094, 1.695, 18.427], [9.193, 3.126, 20.687], [6.664, 8.046, 15.793], [1.224, 2.601, 12.035], [8.904, 7.982, 13.358], [8.056, 0.979, 12.372]]}, "structure_after_r2SCAN": {"cell_angstrom": [10.5, 10.5, 30.0], "elements": "O O O O O Si Si Si Si O Si Si O O O O O O O O Si Si O O Si Si O O O O Si O O Si Si O O Si O O Si Si Si Si O Si O O O O O O Si Si O O O Si O O O O O Si O O O O O Si O O Hf O Hf Hf Hf Hf O O O O O O O O O O O Hf O O O O O O O O O O O O O O Hf Hf Hf O O O O O Hf Hf Hf O O O O O Hf Hf Hf Hf Hf Hf O Hf O Hf Hf O O O O O Hf Hf O O Hf O O O O O Te O Nb O O O Nb O Nb O O Nb Nb O O O O Nb O O O O O Te O", "tags": "011010011110010011100101011000111100001111111011100001110000000000111001221111211121211221222121121212211212212121211212122122221122111121222112111111111111111111111111111", "positions_angstrom": [[1.5, 6.109, 8.702], [3.644, 9.552, 10.541], [2.461, 7.92, 12.119], [9.453, 1.032, 5.375], [9.848, 6.645, 10.064], [4.208, 8.184, 6.38], [9.647, 2.476, 6.17], [9.802, 5.111, 10.59], [2.178, 9.006, 10.98], [7.373, 0.331, 15.794], [7.083, 4.093, 9.682], [3.072, 6.487, 8.569], [7.533, 4.379, 8.071], [0.325, 4.012, 9.884], [8.498, 3.562, 5.757], [2.8, 2.696, 7.694], [2.256, 1.543, 9.974], [2.892, 4.365, 10.991], [4.5, 6.058, 12.321], [9.347, 2.106, 7.733], [7.524, 4.675, 6.485], [1.303, 4.002, 11.248], [7.769, 8.031, 7.814], [6.094, 0.365, 10.854], [6.704, 9.218, 7.844], [0.397, 7.244, 9.005], [7.944, 6.35, 14.045], [3.265, 4.152, 5.61], [8.193, 6.123, 6.101], [9.105, 8.671, 5.574], [2.061, 1.277, 11.555], [0.675, 6.276, 16.675], [1.4, 10.289, 11.67], [7.256, 6.286, 15.545], [9.963, 10.041, 5.887], [0.976, 9.902, 5.367], [5.645, 8.907, 6.659], [2.952, 1.328, 8.559], [7.204, 2.536, 10.101], [3.419, 1.255, 12.445], [4.257, 5.32, 10.886], [3.283, 6.881, 13.07], [7.562, 1.112, 10.83], [10.294, 2.775, 15.559], [8.229, 4.799, 10.597], [2.338, 2.895, 6.138], [8.958, 9.379, 14.293], [3.784, 6.592, 9.994], [5.597, 4.628, 10.214], [3.351, 7.867, 7.733], [0.69, 3.065, 6.005], [9.98, 10.101, 7.509], [4.397, 5.188, 6.248], [4.99, 10.175, 9.9], [5.827, 9.009, 9.18], [5.227, 9.908, 14.448], [5.934, 4.643, 6.045], [2.359, 10.478, 5.982], [3.961, 5.355, 7.816], [3.424, 9.337, 5.56], [2.252, 0.192, 7.614], [2.692, 1.472, 5.388], [4.458, 0.77, 8.823], [8.807, 7.499, 6.707], [10.143, 7.243, 7.57], [4.354, 6.725, 5.633], [1.215, 8.468, 9.753], [7.029, 8.786, 12.88], [8.844, 0.559, 9.911], [9.003, 0.622, 8.29], [7.481, 0.161, 7.861], [2.197, 5.773, 13.434], [3.699, 4.656, 24.044], [4.849, 2.904, 24.469], [0.202, 9.734, 18.741], [5.422, 9.87, 19.008], [5.163, 2.796, 19.087], [5.322, 6.606, 19.154], [10.099, 2.914, 24.473], [9.17, 9.977, 20.265], [6.519, 6.512, 20.83], [0.477, 2.889, 16.972], [2.407, 2.912, 24.42], [4.085, 0.874, 19.338], [5.17, 4.656, 22.655], [9.432, 8.101, 18.607], [8.924, 6.247, 20.135], [5.169, 8.157, 22.653], [10.096, 9.913, 24.468], [8.073, 8.132, 20.245], [7.654, 9.912, 24.418], [7.696, 8.161, 22.461], [5.17, 1.159, 22.65], [6.003, 2.78, 17.004], [2.404, 9.909, 24.416], [6.116, 4.718, 19.047], [6.576, 1.11, 18.734], [2.448, 1.164, 22.461], [2.889, 5.136, 15.69], [2.447, 8.163, 22.456], [6.022, 5.216, 15.546], [4.846, 9.908, 24.466], [4.844, 6.406, 24.468], [5.976, 1.545, 13.658], [7.779, 4.563, 20.273], [1.035, 9.914, 22.943], [2.423, 1.301, 20.368], [7.698, 4.66, 22.463], [10.095, 6.41, 24.469], [4.612, 6.89, 17.19], [7.653, 6.414, 24.419], [6.592, 9.952, 20.778], [6.288, 2.908, 22.943], [7.953, 1.114, 20.335], [1.038, 2.914, 22.945], [1.041, 1.151, 18.959], [3.732, 7.64, 14.431], [7.699, 1.163, 22.462], [4.326, 8.473, 19.862], [7.656, 2.912, 24.42], [2.228, 4.705, 20.321], [3.697, 8.157, 24.041], [8.947, 8.161, 24.046], [9.758, 6.103, 18.133], [6.284, 6.408, 22.944], [8.95, 4.66, 24.047], [2.403, 6.413, 24.412], [3.702, 1.158, 24.044], [1.245, 6.445, 20.898], [-0.115, 2.918, 18.919], [6.286, 9.909, 22.943], [-0.081, 8.163, 22.656], [3.592, 3.12, 20.321], [6.442, 2.801, 20.748], [1.53, 9.879, 20.772], [1.141, 2.916, 20.79], [8.951, 1.163, 24.048], [2.452, 7.98, 20.331], [-0.08, 1.167, 22.657], [2.448, 4.658, 22.459], [1.033, 6.412, 22.94], [3.878, 3.921, 17.875], [0.328, 10.091, 16.731], [-0.081, 4.662, 22.654], [-0.008, 7.164, 14.225], [4.003, 2.708, 15.105], [0.865, 10.193, 14.977], [8.804, 4.262, 18.496], [7.136, -0.129, 13.813], [1.611, 8.399, 18.637], [8.67, 2.749, 15.742], [4.755, 9.655, 17.096], [4.402, 4.269, 16.154], [0.202, 5.039, 11.972], [7.577, 1.764, 16.918], [0.242, 1.467, 14.663], [3.557, 6.125, 19.897], [4.83, 8.244, 15.916], [1.018, 5.709, 14.967], [8.329, 6.15, 16.705], [0.803, 4.756, 18.925], [2.709, 0.168, 15.103], [0.132, 4.102, 14.667], [4.248, 1.106, 14.15], [6.686, 8.178, 18.774], [8.938, 1.398, 18.287], [9.0, 2.829, 20.545], [6.604, 7.813, 15.616], [1.216, 2.572, 12.018], [8.908, 7.786, 13.228], [8.042, 0.895, 12.363]]}, "run_times": ["melt and quench of 2 cells with the learned potential PET-MAD, 64 runs (171 atoms): 3,088 to 7,959 s each on 4 vCPUs (AMD EPYC, Intel Xeon).", "r²SCAN relaxation, 128 runs (171 atoms): 127 to 1,144 s each on 16 vCPUs (AMD EPYC, Intel Xeon).", "HSE06 single point, 4 runs (171 atoms): 452 to 833 s each on 16 vCPUs (AMD EPYC, Intel Xeon)."]}